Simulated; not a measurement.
{"material": "amorphous Al₀.₈Sm₀.₂O₁.₀₉N₀.₂₇ on GaN", "family": "amorphous insulators on GaN and silicon carbide", "design": {"channel": "GaN", "host": "Al", "guest": "Sm", "share": 0.2, "nitrogen": 0.2}, "what": "one cell of amorphous Al₀.₈Sm₀.₂O₁.₀₉N₀.₂₇", "formula": "Al40Sm10N14O54", "method": "Quenched from the melt with the learned potential PET-MAD, which also gave the vibrations, and relaxed with its cell in r²SCAN (our DFT code). The gap with vibrations is from one snapshot, so its difference from the gap at rest is noisy. A gap is at Γ. It passes over one filled level for every 20 anions, and up to as many empty ones that are spread over fewer than ten atoms. Our DFT code is version 0.2.0, and VASP is version 6.6.1, in our patched build r10. PET-MAD gives forces in two ways, as the gradient of its energy and by a quicker direct prediction, which needn't agree with it. This cell was quenched with the gradient, and the glasses in the method's own check against measurements with the direct forces. The optical permittivity is from r²SCAN in VASP.", "check_against_measurements": {"summary": "Barriers for holes were compared with 18 photoemission values from three groups, mostly of simple oxides on GaN. A change of insulator within one group's values was 0.63 eV off, against 1.03 eV for predicting no change, but among the metal oxides alone it was hardly better than predicting no change. Barriers for electrons failed the same check (1.6 eV off, no better than no change), and oxynitrides, the interface's own dipole and the other properties are unchecked.", "properties": {"barrier for holes": {"bar": "missed, with an error in a change of 0.63 eV, where 0.5 was allowed and predicting no change gives 1.03", "least_change_taken_as_resolved": "0.65 eV"}}, "failed": {"barrier for electrons": "an error in a change of 1.63 eV, against a bar of 0.50 and 1.60 for predicting no change"}}, "known_limit": "Against 12 measured cases on GaN and SiC, ten of this method's conduction edges were within about 0.8 eV, as often high as low. MgO's was about 3 eV too low, and that of an oxide of Al and Ti 1.5 eV too high. So a change in the barrier for electrons between insulators was no better than predicting none. Where our DFT code holds a lanthanide's 4f shell in the core, it uses pslibrary's PAW files with an added f projector. That projector was set by agreement with VASP, so a repeat in VASP isn't wholly independent.", "caveats": ["The learned potential treated Sm as Y. DFT has Sm with its 4f shell in the core, so the edges leave out any 4f levels.", "By our own rule, a cell is partly crystallised if its cations' strongest Bragg peak is over half a perfect crystal's. Glassy ones have 0.15 to 0.4 of it, and some lie between.", "The hybrid's gaps of these glasses can miss those of real films by about 2 eV either way. Silica's is 9.9 eV against a measured 8.9 (Afanas'ev and Stesmans, 2000), and MgO's barriers on GaN are 2.3 eV for holes and 0.1 for electrons, against a measured 1.2 and 2.8 (Supardan and colleagues, 2019)."], "quench_ps": 14.1, "partly_crystallised": false, "density_g_cm3": 3.964, "optical_permittivity_zz": 3.178, "gap_ev": {"r2scan": 3.588, "hse06": 4.482, "dielectric_dependent_pbe0": 5.764, "dielectric_dependent_pbe0_with_vibrations": 5.523}, "cations": {"Al": {"anions_around": 4.2, "median_bond_angstrom": 1.815}, "Sm": {"anions_around": 6.3, "median_bond_angstrom": 2.397}}, "largest_force_left_ev_angstrom": 0.065, "structure_from_learned_potential": {"lattice_angstrom": [[11.459, 0.0, 0.0], [0.0, 11.459, 0.0], [0.0, 0.0, 11.459]], "sites_fractional": [["O", 0.0579, 0.1578, 0.9356], ["O", 0.602, 0.179, 0.6179], ["Sm", 0.2935, 0.0171, 0.7461], ["O", 0.4726, 0.7734, 0.4978], ["Al", 0.4605, 0.5092, 0.3502], ["Al", 0.2185, 0.268, 0.6348], ["Al", 0.5867, 0.9735, 0.8323], ["Al", 0.9565, 0.7199, 0.6001], ["O", 0.4523, 0.4218, 0.7659], ["Sm", 0.3089, 0.2798, 0.1826], ["O", 0.0576, 0.0676, 0.1369], ["Al", 0.0642, 0.9058, 0.4648], ["Sm", 0.4733, 0.2422, 0.7564], ["N", 0.9113, 0.4898, 0.8003], ["Al", 0.5023, 0.0517, 0.237], ["Al", 0.1436, 0.4371, 0.0636], ["Al", 0.192, 0.7696, 0.9085], ["O", 0.1644, 0.7155, 0.2445], ["O", 0.8396, 0.0853, 0.5723], ["Al", 0.3705, 0.6036, 0.0568], ["O", 0.8387, 0.0943, 0.0565], ["Al", 0.5863, 0.2577, 0.2975], ["O", 0.323, 0.246, 0.9884], ["Al", 0.8532, 0.3086, 0.362], ["O", 0.2036, 0.8357, 0.5028], ["O", 0.3984, 0.5729, 0.9131], ["Al", 0.534, 0.8919, 0.5804], ["Sm", 0.2837, 0.5126, 0.7725], ["O", 0.9383, 0.6468, 0.4655], ["O", 0.2089, 0.1781, 0.303], ["O", 0.6038, 0.6157, 0.6036], ["O", 0.7163, 0.2238, 0.3932], ["O", 0.8232, 0.4516, 0.4019], ["Al", 0.0406, 0.5209, 0.8838], ["O", 0.6458, 0.9581, 0.4899], ["O", 0.6008, 0.5573, 0.3235], ["N", 0.2727, 0.4945, 0.1352], ["O", 0.4166, 0.4973, 0.4992], ["O", 0.1095, 0.1595, 0.5983], ["Al", 0.8619, 0.8407, 0.2633], ["Al", 0.7801, 0.0159, 0.943], ["Al", 0.8355, 0.6259, 0.8189], ["Sm", 0.6921, 0.7405, 0.0282], ["Al", 0.1023, 0.0201, 0.9957], ["N", 0.6036, 0.858, 0.7171], ["O", 0.2381, 0.9269, 0.231], ["O", 0.1476, 0.6305, 0.8648], ["O", 0.3328, 0.6591, 0.6524], ["Al", 0.4556, 0.6316, 0.5674], ["N", 0.8208, 0.7176, 0.6837], ["Al", 0.9357, 0.8319, 0.9918], ["Al", 0.9524, 0.1938, 0.5938], ["Al", 0.8425, 0.3519, 0.8351], ["N", 0.4423, 0.3513, 0.3224], ["O", 0.8738, 0.2527, 0.7149], ["O", 0.6546, 0.9147, 0.9643], ["O", 0.1137, 0.2962, 0.1063], ["O", 0.5168, 0.904, 0.2788], ["Al", 0.1887, 0.8168, 0.1331], ["Al", 0.7499, 0.0776, 0.4466], ["O", 0.1122, 0.5426, 0.3562], ["Al", 0.781, 0.1132, 0.1985], ["O", 0.1623, 0.408, 0.667], ["Al", 0.788, 0.3596, 0.1101], ["O", 0.1536, 0.4059, 0.9063], ["O", 0.0818, 0.0422, 0.4016], ["N", 0.454, 0.0603, 0.852], ["O", 0.9803, 0.8737, 0.5885], ["O", 0.2921, 0.7433, 0.0393], ["Al", 0.2281, 0.5762, 0.2631], ["O", 0.9221, 0.6724, 0.2175], ["N", 0.7181, 0.067, 0.8057], ["N", 0.8743, 0.6933, 0.9569], ["Al", 0.3735, 0.0966, 0.9859], ["Al", 0.1836, 0.25, 0.9132], ["O", 0.6835, 0.3259, 0.8109], ["O", 0.4998, 0.1288, 0.374], ["Al", 0.6608, 0.7117, 0.7084], ["O", 0.6243, 0.1342, 0.1936], ["O", 0.2463, 0.0194, 0.9442], ["N", 0.786, 0.9935, 0.3098], ["O", 0.637, 0.3564, 0.1782], ["Sm", 0.7447, 0.6063, 0.4477], ["Al", 0.8977, 0.5976, 0.0867], ["Al", 0.1449, 0.0469, 0.2592], ["Al", 0.6312, 0.5125, 0.1804], ["Al", 0.0238, 0.6751, 0.3307], ["Al", 0.9724, 0.2077, 0.0764], ["Al", 0.1169, 0.2018, 0.4309], ["O", 0.6707, 0.6359, 0.8466], ["O", 0.8708, 0.3126, 0.9833], ["N", 0.7595, 0.5204, 0.0897], ["Sm", 0.8204, 0.928, 0.6982], ["Al", 0.2088, 0.7497, 0.6375], ["O", 0.8974, 0.9327, 0.8811], ["N", 0.8674, 0.2572, 0.2081], ["Al", 0.3619, 0.3476, 0.4675], ["N", 0.374, 0.2385, 0.5829], ["N", 0.9748, 0.2764, 0.46], ["O", 0.3642, 0.6276, 0.3161], ["O", 0.2207, 0.8371, 0.7686], ["O", 0.9971, 0.8338, 0.3454], ["Al", 0.6574, 0.8961, 0.346], ["Sm", 0.048, 0.4635, 0.5172], ["O", 0.0907, 0.6538, 0.6311], ["O", 0.4231, 0.9977, 0.585], ["O", 0.0231, 0.5245, 0.0426], ["Al", 0.7246, 0.1944, 0.7154], ["O", 0.3981, 0.0963, 0.1377], ["O", 0.836, 0.8566, 0.1109], ["Al", 0.4791, 0.1321, 0.5271], ["Sm", 0.567, 0.4859, 0.8971], ["Sm", 0.3436, 0.8159, 0.3604], ["O", 0.5281, 0.5932, 0.0923], ["O", 0.2511, 0.209, 0.7778], ["O", 0.7359, 0.7669, 0.3312], ["O", 0.2053, 0.3346, 0.4649], ["N", 0.0922, 0.8551, 0.0098]]}, "structure_after_r2scan": {"lattice_angstrom": [[11.26, -0.017, 0.063], [-0.017, 11.777, -0.049], [0.063, -0.049, 11.508]], "sites_fractional": [["O", 0.0537, 0.1556, 0.9375], ["O", 0.6094, 0.1705, 0.6105], ["Sm", 0.2835, 0.0163, 0.7432], ["O", 0.4837, 0.7755, 0.4949], ["Al", 0.4616, 0.5068, 0.3528], ["Al", 0.2182, 0.2652, 0.6372], ["Al", 0.5877, 0.9737, 0.8327], ["Al", 0.9635, 0.7193, 0.6034], ["O", 0.4503, 0.4201, 0.7654], ["Sm", 0.3107, 0.2801, 0.1817], ["O", 0.0551, 0.0669, 0.1373], ["Al", 0.0686, 0.9015, 0.4602], ["Sm", 0.4793, 0.2405, 0.7626], ["N", 0.9016, 0.4914, 0.8078], ["Al", 0.4996, 0.0563, 0.2367], ["Al", 0.1409, 0.4347, 0.0618], ["Al", 0.1889, 0.7647, 0.9095], ["O", 0.1659, 0.7144, 0.2421], ["O", 0.8366, 0.0916, 0.5781], ["Al", 0.3661, 0.6024, 0.0507], ["O", 0.8361, 0.0963, 0.0608], ["Al", 0.5849, 0.2599, 0.2987], ["O", 0.3258, 0.241, 0.9836], ["Al", 0.855, 0.3086, 0.3607], ["O", 0.2075, 0.8337, 0.5029], ["O", 0.3973, 0.578, 0.9074], ["Al", 0.5343, 0.8946, 0.5816], ["Sm", 0.2799, 0.5156, 0.7609], ["O", 0.9451, 0.6538, 0.4668], ["O", 0.209, 0.1715, 0.2996], ["O", 0.6105, 0.6217, 0.6039], ["O", 0.7146, 0.23, 0.3935], ["O", 0.8391, 0.4486, 0.4126], ["Al", 0.0369, 0.5163, 0.8865], ["O", 0.6432, 0.9656, 0.4922], ["O", 0.6033, 0.5539, 0.3161], ["N", 0.2716, 0.4948, 0.1305], ["O", 0.4203, 0.5001, 0.5031], ["O", 0.1135, 0.1565, 0.5944], ["Al", 0.8602, 0.8655, 0.2719], ["Al", 0.7811, 0.0196, 0.9461], ["Al", 0.8345, 0.6298, 0.8263], ["Sm", 0.6835, 0.7463, 0.0413], ["Al", 0.0929, 0.017, 0.9948], ["N", 0.6078, 0.861, 0.7161], ["O", 0.2371, 0.9244, 0.2281], ["O", 0.141, 0.6282, 0.8709], ["O", 0.3407, 0.6688, 0.6499], ["Al", 0.4623, 0.6367, 0.5636], ["N", 0.829, 0.7197, 0.6927], ["Al", 0.9348, 0.8307, 0.9995], ["Al", 0.9562, 0.1936, 0.5916], ["Al", 0.8412, 0.3501, 0.8328], ["N", 0.4468, 0.3527, 0.3288], ["O", 0.8815, 0.2536, 0.7145], ["O", 0.6566, 0.9173, 0.9641], ["O", 0.1136, 0.2948, 0.0992], ["O", 0.5187, 0.9125, 0.2756], ["Al", 0.1893, 0.8159, 0.1323], ["Al", 0.7418, 0.0891, 0.4546], ["O", 0.1096, 0.5432, 0.3493], ["Al", 0.7802, 0.1202, 0.2024], ["O", 0.1551, 0.3993, 0.6638], ["Al", 0.7854, 0.3571, 0.106], ["O", 0.1507, 0.4037, 0.9054], ["O", 0.0867, 0.0355, 0.4014], ["N", 0.4518, 0.0543, 0.8516], ["O", 0.9869, 0.8697, 0.5856], ["O", 0.2931, 0.7411, 0.0384], ["Al", 0.228, 0.5762, 0.2587], ["O", 0.9106, 0.651, 0.2256], ["N", 0.7199, 0.069, 0.8094], ["N", 0.8708, 0.6951, 0.9662], ["Al", 0.3698, 0.0928, 0.9844], ["Al", 0.1802, 0.2499, 0.916], ["O", 0.6833, 0.3176, 0.8037], ["O", 0.4957, 0.1308, 0.3742], ["Al", 0.6646, 0.7168, 0.7099], ["O", 0.6225, 0.1395, 0.1952], ["O", 0.2394, 0.021, 0.9436], ["N", 0.7857, 0.0066, 0.3164], ["O", 0.6319, 0.3542, 0.1757], ["Sm", 0.7501, 0.6107, 0.4381], ["Al", 0.8921, 0.5924, 0.0885], ["Al", 0.1453, 0.0431, 0.2564], ["Al", 0.6252, 0.5061, 0.173], ["Al", 0.0209, 0.6744, 0.3258], ["Al", 0.9695, 0.2071, 0.0732], ["Al", 0.1216, 0.1964, 0.4292], ["O", 0.6684, 0.647, 0.8485], ["O", 0.8673, 0.3081, 0.9798], ["N", 0.7548, 0.5116, 0.0813], ["Sm", 0.8272, 0.9279, 0.7027], ["Al", 0.2126, 0.7519, 0.6373], ["O", 0.905, 0.9365, 0.8932], ["N", 0.8665, 0.2611, 0.2057], ["Al", 0.3653, 0.348, 0.4715], ["N", 0.3762, 0.2393, 0.5839], ["N", 0.9753, 0.2651, 0.4542], ["O", 0.3649, 0.6214, 0.3183], ["O", 0.2167, 0.832, 0.7714], ["O", 0.9972, 0.8329, 0.3401], ["Al", 0.6555, 0.9069, 0.3501], ["Sm", 0.0404, 0.4579, 0.5091], ["O", 0.0976, 0.6529, 0.635], ["O", 0.4214, 0.9978, 0.5835], ["O", 0.0178, 0.518, 0.0435], ["Al", 0.733, 0.1865, 0.7103], ["O", 0.3963, 0.094, 0.1349], ["O", 0.8405, 0.8593, 0.1213], ["Al", 0.4774, 0.1304, 0.5276], ["Sm", 0.5712, 0.4892, 0.8954], ["Sm", 0.3476, 0.8121, 0.3549], ["O", 0.5226, 0.5906, 0.0919], ["O", 0.2456, 0.2095, 0.7789], ["O", 0.7365, 0.783, 0.3329], ["O", 0.2084, 0.3302, 0.4586], ["N", 0.0933, 0.8536, 0.012]]}, "run_times": ["r²SCAN and HSE06 on the channel's crystal in our DFT code (4 atoms): 11 s on 16 vCPUs (Intel Xeon).", "melt and quench of the insulator on the channel with PET-MAD, 10 runs (306 atoms): 788 to 1,403 s each on 16 vCPUs (AMD EPYC, Intel Xeon).", "r²SCAN relaxation of the stack in our DFT code, 10 runs (396 atoms): 362 to 858 s each on 16 vCPUs (AMD EPYC, Intel Xeon).", "melt, quench and vibrations of the glass with PET-MAD, on its energy's gradient, 6 runs (118 atoms): 3,315 to 3,789 s each on 4 vCPUs (AMD EPYC).", "r²SCAN relaxation of the glass in our DFT code, 6 runs (118 atoms): 130 to 317 s each on 16 vCPUs (AMD EPYC, Intel Xeon).", "levels of the glass in our DFT code, once with HSE06 and twice with dielectric-dependent PBE0, 6 runs (118 atoms): 250 to 308 s each on 16 vCPUs (AMD EPYC, Intel Xeon)."]}